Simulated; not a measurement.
{"material": "Ruddlesden–Popper Sr₅Ti₄O₁₃ with 1 Sn for Ti in 2 formula units, stress-free", "wanted": "its permittivity, soft modes and gap, as a capacitor's dielectric", "series": ["Ruddlesden–Popper Sr₅Ti₄O₁₃ with 1 M for Ti in 2 formula units, stress-free: M changes", "Ruddlesden–Popper Sr₅Ti₄O₁₃ with n times 1 Sn for Ti, in the lowest arrangement found, stress-free: the share changes"], "method": "Plane-wave PAW DFT in VASP 6.6.1 (a patched build, r10), at 0 K and without spin, in a neutral periodic cell, Sr₁₀Ti₇SnO₂₆. It has a cutoff of 600 eV, mostly the GW potentials, a correction for Pulay stress, and 16 k-points, moved a quarter of a step off Γ. The learned potential PET-MAD relaxed all 2 distinct arrangements of the added and missing atoms. It then searched for distortions from 35 shaken starts, and PBEsol relaxed its lowest 3 minima and went on from the lowest. Each functional relaxed the atoms and the lattice itself, and went on downhill wherever a vibration at Γ was unstable, alone or with a strain, whose stiffness was taken from the learned potential. So only distortions with this cell's period were tried. Force constants are by central differences: along all 129 directions in PBEsol, and along the soft and polar ones (27 in r²SCAN+rVV10 and 29 in the LDA) in the others, with PBEsol's between the rest. Optical permittivities and Born charges are by perturbation theory, which VASP doesn't have for meta-GGAs. So each permittivity that is labelled r²SCAN+rVV10 has that functional's structure and forces, but PBEsol's optical part and Born charges on that structure. For fields of 1 MV/cm, the atoms are relaxed at fixed strain under the field's forces on their zero-field Born charges, with the symmetry that the field leaves. Gaps are on a finer mesh through Γ. A hybrid's is for the r²SCAN+rVV10 structure, as PBEsol's gap there plus the hybrid's change from it on a coarse mesh. The dielectric-dependent hybrid is PBE0 with its share of exact exchange set to 1 over PBEsol's mean optical permittivity there.", "definitions": "Permittivities are relative and at fixed strain, for one domain with classical ions at 0 K, and have no part from moving walls, hopping defects or carriers. a, b and c are the conventional axes of the ideal Ruddlesden–Popper structure, as this cell deforms them. Where it shears them, values along a, b and c are along the three perpendicular directions that lie nearest to them. A mean is a third of the trace. A numerical range is for every force constant being 0.1 eV/Å² stiffer or softer, and a permittivity is given as over a value where a direction that carries a dipole is too flat to resolve. The permittivity between two fields is the change in electric displacement over the change in field, each applied to the relaxed cell. An axis's soft mode is the lowest transverse vibration that gives at least a tenth of the ions' permittivity along it, or else the one that gives most. Where several give about a tenth, a slight change in the forces can change which that is. A negative frequency is an imaginary one. A polar distortion is one that allows a polarisation which the ions on their ideal sites wouldn't, and may be only a dopant's off-centring. Shifts are from the nearest ideal sites, less the anions' mean shift. Their polarisation has no part from the electrons, and includes that of the atoms that move around a dopant or vacancy, which isn't ferroelectricity. Space groups hold within 0.012 Å, and coordinations are Hoppe's effective ones. A cell's framework is the bonds of the cations on Ti's sites, up to 1.3 times each one's mean length. The cell counts as its phase while it keeps most of the ideal framework's bonds, gains few others, and keeps roughly its shape, so it may be tilted, distorted, or rebuilt around a dopant.", "known_errors": ["Against measurements, where the first method is judged by marks that were set beforehand. In these checks alone, a cell with any polar distortion counts as having a 1/ε of 0, since none of the measured crystals is ferroelectric.", "1/ε of titanates and KTaO₃ at room temperature, in r²SCAN+rVV10, PBEsol and the LDA: 5 values are off by a mean 46%, 61% and 32%, or with signs −43%, −61% and −12% (mark 20%). That misses. Scored again afterwards, with each polar cell's own permittivity: 5 values are off by a mean 36%, 42% and 32%, or with signs −33%, −41% and −12%.", "1/ε of rutile, titanates and BaZrO₃ under 50 K, in r²SCAN+rVV10, PBEsol and the LDA: 6 values are off by a mean 32%, 49% and 31%, or with signs −27%, −49% and −2.7% (mark 20%). That misses.", "1/ε between undoped oxides or their axes, in r²SCAN+rVV10, PBEsol and the LDA: 20 changes are off by 23%, 24% and 26% of their mean size (mark 50%); the sign is right in 20, 20 and 20 of 20 (mark 80%). That passes. Scored again afterwards, with each polar cell's own permittivity: 20 changes are off by 24%, 26% and 26% of their mean size; the sign is right in 20, 19 and 20 of 20.", "1/ε with doping or alloying, in rutile, perovskites and MgO, where Al in rutile has only a sign, in r²SCAN+rVV10, PBEsol and the LDA: 7 changes are off by 132%, 122% and 136% of their mean size (mark 50%); the sign is right in 8, 5 and 7 of 10 (mark 80%). That misses. Scored again afterwards, with each polar cell's own permittivity: 7 changes are off by 62%, 72% and 63% of their mean size; the sign is right in 8, 6 and 7 of 10.", "Whether a crystal, alloy or strained film is ferroelectric when cold, in r²SCAN+rVV10, PBEsol and the LDA: it's right in 17, 15 and 17 of 19 (mark 80%). That passes.", "SrTiO₃'s permittivity between ±1 MV/cm at room temperature, from a fit that is probably extrapolated, and which of two directions in rutile a field lowers more, in r²SCAN+rVV10, PBEsol and the LDA: 1 value is off by 39%, 54% and 17%, or with signs 39%, 54% and 17% (mark 30%); the sign is right in 1, 1 and 1 of 1 (mark 100%). That misses.", "Undoped oxides' soft modes at room temperature, in r²SCAN+rVV10, PBEsol and the LDA: 11 values are off by a mean 17%, 27% and 15%, or with signs −14%, −27% and −9% (mark 15%). That misses.", "Undoped oxides' lattice constants at room temperature, in r²SCAN+rVV10, PBEsol and the LDA: 12 values are off by a mean 0.2%, 0.3% and 1.2%, or with signs −0.2%, −0.3% and −1.2% (mark 0.5%). That passes.", "Undoped oxides' optical permittivity, which for the first method is PBEsol's on its structure, in r²SCAN+rVV10, PBEsol and the LDA: 7 values are off by a mean 15%, 16% and 15%, or with signs 15%, 16% and 15% (mark 10%). That misses.", "Undoped oxides' gaps, mostly optical ones, in HSE06, the dielectric-dependent hybrid, r²SCAN+rVV10, PBEsol and the LDA: 18 values are off by a mean 8%, 6%, 29%, 42% and 40%, or with signs −2.6%, 3.0%, −29%, −42% and −40% (mark 10%); 11 changes are off by 38%, 20%, 38%, 48% and 43% of their mean size (mark 50%); the sign is right in 10, 11, 10, 9 and 10 of 11 (mark 80%). That passes.", "A ferroelectric cell's permittivity is that of one frozen domain. So a dopant or strain that makes it more polar can lower it here, and yet raise it at room temperature, by bringing the Curie point nearer. No such permittivity has a check against measurements.", "A finer k-mesh moved a soft mode's force constant by up to 0.1 eV/Å² in rutile, anatase and SrTiO₃, which is about 3% of a permittivity of 100, and 30% of one of 1,000. Equivalent axes can differ by as much. Four cases were repeated whole on finer meshes, which moved their gaps by under 1%.", "In the first 63 repeats in Quantum ESPRESSO, with other potentials, PBEsol's 1/ε differed by a median 3%. Soft crystals differed more: KTaO₃'s permittivity was about 330 here and 2,500 there, and BaO's 109 and 75.", "A doped cell is one arrangement, and not an average over them. So the arrangement, and the cell's shape, can decide the sign of a change, and of a trend with the share.", "The learned potential slightly favours polar forms. Of the first 135 cells that were searched again from another seed, two ended lower, by 1 and 4 meV per formula unit. "], "doubts": ["Some of these results are doubtful; see the notes after them."], "static_permittivity_along_a_b_c": {"r²SCAN+rVV10": [279, 277, 48.8], "PBEsol": [392, 371, 52.5], "LDA": [167, 171, 42.8]}, "mean_static_permittivity": {"r²SCAN+rVV10": 202, "PBEsol": 272, "LDA": 127}, "principal_static_permittivities": {"r²SCAN+rVV10": [48.8, 269, 287], "PBEsol": [52.5, 334, 429], "LDA": [42.8, 167, 171]}, "optical_permittivity_along_a_b_c": {"PBEsol on the r²SCAN+rVV10 structure": [5.56, 5.56, 5.39], "PBEsol": [5.55, 5.55, 5.39], "LDA": [5.56, 5.56, 5.41]}, "along a (the most polarisable axis in PBEsol)": {"static_permittivity's_numerical_range": {"r²SCAN+rVV10": [234, 367], "PBEsol": [292, "no upper bound"], "LDA": [147, 205]}, "permittivity_between_fields_of_±1_MV_per_cm": {"r²SCAN+rVV10": 125, "PBEsol": 143, "LDA": 111}, "polarisation_gained_in_each_field_uC_per_cm2": {"r²SCAN+rVV10": [10.98, 10.98], "PBEsol": [14.17, 11.06], "LDA": [9.76, 9.76]}, "energy_stored_in_each_field_J_per_cm3": {"r²SCAN+rVV10": [4.31, 4.31], "PBEsol": [4.4, 4.37], "LDA": [4.21, 4.21]}}, "soft_mode_along_a_b_c_per_cm": {"r²SCAN+rVV10": [43, 40, 147], "PBEsol": [31, 25, 123], "LDA": [89, 87, 151]}, "its_share_of_the_ions'_permittivity": {"r²SCAN+rVV10": [0.2, 0.14, 0.18], "PBEsol": [0.27, 0.12, 0.1], "LDA": [0.28, 0.28, 0.15]}, "the_cell's_lowest_and_highest_optical_vibration_per_cm": {"PBEsol": [25, 809]}, "gap_eV": {"r²SCAN+rVV10": 2.25, "PBEsol": 1.86, "LDA": 1.87, "HSE06": 3.38, "dielectric-dependent hybrid": 3.49}, "dielectric-dependent_hybrid's_share_of_exact_exchange": 0.182, "space_group": {"r²SCAN+rVV10": "C2, barely polar", "PBEsol": "P1, with a polar distortion", "LDA": "C2, barely polar"}, "a_b_c_A": {"r²SCAN+rVV10": [3.903, 3.903, 36.127], "PBEsol": [3.898, 3.898, 36.061], "LDA": [3.86, 3.86, 35.75]}, "angles_deg": {"r²SCAN+rVV10": [90.0, 90.0, 90.0], "PBEsol": [90.0, 90.0, 90.0], "LDA": [90.0, 90.0, 90.0]}, "volume_per_formula_unit_A3": {"r²SCAN+rVV10": 275.17, "PBEsol": 273.99, "LDA": 266.32}, "mean_polar_shift_of_Ti_along_a_b_c_A": {"r²SCAN+rVV10": [0.0, 0.0, 0.002], "PBEsol": [-0.008, 0.009, 0.003], "LDA": [0.0, 0.0, 0.0]}, "polarisation_of_the_ions'_shifts_by_formal_charges_uC_per_cm2": {"r²SCAN+rVV10": 0.5, "PBEsol": 1.6, "LDA": 0.5}, "mean_angle_at_the_anions_that_join_octahedra_deg": {"r²SCAN+rVV10": 174.4, "PBEsol": 172.9, "LDA": 173.0}, "what_explains_them_in_r²SCAN+rVV10": {"by_element": {"Sr": {"mean_bond_A": 2.707, "shortest_bond_A": 2.467, "coordination": 10.2, "largest_shift_A": 0.08, "mean_PBEsol_born_charge_along_a_b_c_e": [2.47, 2.47, 2.66]}, "Ti": {"mean_bond_A": 1.954, "shortest_bond_A": 1.924, "coordination": 6.0, "largest_shift_A": 0.11, "mean_PBEsol_born_charge_along_a_b_c_e": [6.95, 6.95, 6.2]}, "Sn": {"mean_bond_A": 2.035, "shortest_bond_A": 2.033, "coordination": 6.0, "largest_shift_A": 0.01, "mean_PBEsol_born_charge_along_a_b_c_e": [5.02, 5.02, 4.89]}, "O": {"largest_shift_A": 0.35, "mean_PBEsol_born_charge_along_a_b_c_e": [-3.01, -3.01, -2.88]}}, "framework's_bonds": {"ideal": 48, "lost": 0, "new": 0}, "valence_edge": {"over_the_mean_potential_at_the_oxygen_cores_eV": 122.1, "elements'_shares": {"O": 0.98}}, "conduction_edge": {"over_the_mean_potential_at_the_oxygen_cores_eV": 124.35, "elements'_shares": {"Ti": 0.95}}}, "changes": {"from": "Ruddlesden–Popper Sr₅Ti₄O₁₃, stress-free", "1000 over the mean static permittivity": {"r²SCAN+rVV10": 2.5, "PBEsol": 2.6, "LDA": 3.1, "methods_agree_on_the_sign": "yes"}, "the permittivity between fields of ±1 MV/cm along the most polarisable axis": {"r²SCAN+rVV10": -42.0, "PBEsol": -48.0, "LDA": -39.0, "methods_agree_on_the_sign": "yes"}, "the gap, in eV": {"r²SCAN+rVV10": 0.0, "PBEsol": 0.02, "LDA": 0.03, "HSE06": 0.0, "dielectric-dependent hybrid": 0.1, "methods_agree_on_the_sign": "too close to tell"}}, "r²SCAN+rVV10_structure": {"cell_A": [[3.903, 3.903, 0.0], [3.903, -3.903, 0.0], [-1.951, -1.952, -18.063]], "fractional_positions": {"Sr": "0.2124 0.5000 0.4249; 0.1087 0.5000 0.2174; 0.0023 0.5000 0.0046; 0.7126 0.0000 0.4252; 0.2863 0.0000 0.5725; 0.6087 0.0000 0.2174; 0.3896 0.0000 0.7793; 0.5023 0.0000 0.0046; 0.7864 0.5000 0.5729; 0.8897 0.5000 0.7793", "Ti": "0.3345 0.5000 0.6691; 0.1639 0.0000 0.3277; 0.8351 0.0000 0.6702; 0.0548 0.0000 0.1097; 0.9452 0.0000 0.8904; 0.6645 0.5000 0.3291; 0.5561 0.5000 0.1123", "Sn": "0.4456 0.5000 0.8913", "O": "0.0893 0.2461 0.6713; 0.0818 0.7464 0.6713; 0.1443 0.2884 0.8914; 0.2340 0.8014 0.8913; 0.2810 0.5000 0.5620; 0.3891 0.5000 0.7783; 0.4121 0.2518 0.3266; 0.5896 0.2536 0.6713; 0.3181 0.2372 0.1113; 0.6573 0.1986 0.8913; 0.2180 0.0000 0.4360; 0.7812 0.0000 0.5624; 0.1095 0.0000 0.2190; 0.8904 0.0000 0.7809; 0.0011 0.0000 0.0021; 0.4151 0.7512 0.3266; 0.5821 0.7539 0.6713; 0.2929 0.7375 0.1113; 0.7471 0.7116 0.8914; 0.9145 0.7482 0.3266; 0.9115 0.2488 0.3266; 0.7932 0.7628 0.1113; 0.8184 0.2625 0.1113; 0.7181 0.5000 0.4363; 0.6094 0.5000 0.2188; 0.5021 0.5000 0.0041"}}, "notes_on_the_results": {"doubts": ["In r²SCAN+rVV10 and PBEsol a vibration that carries a dipole is so soft that the static permittivity along a (the most polarisable axis in PBEsol) is uncertain by more than 20%.", "The cell has a polar distortion in PBEsol but not in r²SCAN+rVV10 and the LDA, so their static permittivities may lie on opposite sides of a polar instability.", "In PBEsol the cell is polar, so its permittivity may be a frozen ferroelectric's, and far from that at room temperature.", "In the LDA a vibration is so flat that the space group, and the directions of any tilts or polarisation, aren't settled."]}, "run_times": ["a search with the learned potential PET-MAD (44 atoms): 350 s on 16 vCPUs (AMD EPYC).", "PBEsol relaxation in VASP, 4 runs (44 atoms): 861 to 1,505 s each on 32 vCPUs (AMD EPYC, Intel Xeon).", "PBEsol forces on displaced atoms in VASP, 43 runs (44 atoms): 1,020 to 2,408 s each on 32 vCPUs (AMD EPYC, Intel Xeon).", "r²SCAN+rVV10 relaxation in VASP (44 atoms): 5,678 s on 32 vCPUs (AMD EPYC).", "PBEsol permittivity and Born charges by perturbation theory in VASP, 2 runs (44 atoms): 7,017 to 17,272 s each on 32 vCPUs (Intel Xeon).", "r²SCAN+rVV10 forces on displaced atoms in VASP, 23 runs (44 atoms): 956 to 2,038 s each on 32 vCPUs (AMD EPYC, Intel Xeon).", "r²SCAN+rVV10 relaxation under constant forces in VASP, 2 runs (44 atoms): 2,890 to 2,956 s each on 32 vCPUs (Intel Xeon).", "r²SCAN+rVV10 levels on a fine mesh in VASP (44 atoms): 702 s on 32 vCPUs (AMD EPYC).", "PBEsol relaxation under constant forces in VASP, 5 runs (44 atoms): 489 to 1,401 s each on 32 vCPUs (AMD EPYC, Intel Xeon).", "PBEsol levels on a fine mesh in VASP, 2 runs (44 atoms): 357 to 531 s each on 32 vCPUs (AMD EPYC, Intel Xeon).", "LDA relaxation in VASP, 3 runs (44 atoms): 681 to 1,352 s each on 32 vCPUs (AMD EPYC, Intel Xeon).", "LDA forces on displaced atoms in VASP, 8 runs (44 atoms): 1,077 to 2,143 s each on 32 vCPUs (AMD EPYC, Intel Xeon).", "LDA permittivity and Born charges by perturbation theory in VASP (44 atoms): 6,637 s on 32 vCPUs (Intel Xeon).", "LDA relaxation under constant forces in VASP (44 atoms): 926 s on 32 vCPUs (Intel Xeon).", "LDA levels on a fine mesh in VASP (44 atoms): 551 s on 32 vCPUs (AMD EPYC).", "HSE06 single point in VASP (44 atoms): 2,171 s on 32 vCPUs (AMD EPYC).", "dielectric-dependent hybrid single point in VASP (44 atoms): 2,475 s on 32 vCPUs (AMD EPYC)."]}